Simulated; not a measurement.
{"formula": "CeGa2Al2", "space_group": "I4/mmm", "property": "magnetic moments under pressure", "method": {"name": "r²SCAN, from cells of slightly less and more volume with the shape and atoms relaxed, at 0 K", "program": "dft", "known_error": "In our tests of r²SCAN on three strongly magnetic metals, the net moment's fall with pressure was within 12% of the measured one in two of them, but three times too small in YFe₂, and in 29 crystals whose d ln m/d ln V was 1 or more, another meta-GGA found no magnetic order in half, and typically differed by a factor of two in the rest."}, "notes": ["The remaining notes are on the crystal's structure and ground state.", "r²SCAN leaves the 4f electron of trivalent Ce at the Fermi level, which can make an insulator a metal. A partly filled 4f shell has several states in r²SCAN, and a calculation can end in one that is up to 0.1 eV per atom above the lowest.", "r²SCAN can give a metal moments that are too large, or that the real one lacks, and can choose the wrong order."], "caution": "Some of these results are doubtful; see the notes after them.", "structure": {"cell": {"a": 4.216, "c": 11.129}, "sites": [["Ce", "2a", 0, 0, 0], ["Ga", "4e", 0, 0, 0.3871], ["Al", "4d", 0, 0.5, 0.25]], "relaxed_in": "r²SCAN", "starting_structure": "a calculated one from the Materials Project"}, "values": {"log_moment_slope_with_log_volume": null, "hydrostatic_bulk_modulus_GPa": null}, "ground_state": {"method": "r²SCAN", "program": "dft", "energy_above_hull_meV_per_atom": 0, "magnetic_order": "ferromagnetic", "kind_of_order_is_decided_in_this_method": false}, "notes_on_the_results": {"notes": ["Under pressure the energy jumps in a strained cell, as it does where the electrons end in another state, so no slope is given.", "Its elastic constants didn't settle whether the structure is mechanically stable, and these results are for it with its symmetry kept.", "The remaining notes are on the crystal's structure and ground state.", "The magnetic order is undecided, since the lowest states are too close to rank with confidence.", "A distortion to a lower symmetry strains the crystal by up to 0.2%, which is averaged out in the structure that is given."]}, "run_times": {"this_property": ["r²SCAN relaxation in a fixed cell (10 atoms, 480 k-points, spin-polarised, 4 steps): 6.5 min on 16 vCPUs (AMD EPYC).", "r²SCAN relaxation in a fixed cell (10 atoms, 480 k-points, spin-polarised, 4 steps): 9.5 min on 32 vCPUs (AMD EPYC).", "Together these used 6.8 vCPU-hours."]}}